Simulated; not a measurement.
{"formula": "Cs2LiAl3F12", "space_group": "R-3m", "property": "point defect", "of": {"defect": "interstitial F"}, "method": {"name": "HSE06 supercell at one k-point, with the atoms held where r²SCAN left them after a search in PBEsol, and corrected for its size", "program": "VASP 6.6.1, with our DFT code for the band gap and the permittivities, and pydefect 0.10.1 for the correction"}, "notes": ["Charges from +1 to −1 were calculated, in a supercell of 72 atoms whose images lie 9.9 Å apart. There, at one mean-value k-point, away from Γ, VASP relaxed eleven defect structures with PBEsol, and then, with r²SCAN, the best at each charge that the defect held. A relaxation stops, often at its first step in the second functional, once it is predicted to gain under 4 meV more in the first or 8 meV in the second, and that gain is counted. One that runs out of steps may have up to 50 meV left. The size correction (after Kumagai and Oba) uses a static permittivity of 5.5 to 8.2 by axis.", "Each charge's spin was chosen at a k-point that splits degenerate levels, and in PBEsol unless another came close there, so a higher one may be the true one. Only its likeliest places were calculated, so a lower one may have been missed. Only the nearest neighbours are listed, so longer bonds may be left out.", "The remaining notes are on the crystal's structure and ground state.", "The gap of a halide in r²SCAN is typically 25 to 35% too narrow, by our tests."], "caution": "Some of these results are doubtful; see the notes after them.", "structure": {"cell": {"a": 6.974, "c": 17.488}, "sites": [["Cs", "6c", 0, 0, 0.373], ["Li", "3a", 0, 0, 0], ["Al", "9d", 0.5, 0, 0.5], ["F", "18h", 0.1255, 0.8745, 0.1821], ["F", "18h", 0.1385, 0.8615, 0.9317]], "relaxed_in": "r²SCAN", "starting_structure": "a measured one from the Crystallography Open Database"}, "values": {"host_band_gap_eV": 9.62, "stable_charges": [1, 0, -1], "transition_levels": [{"charges": "+1/0", "above_valence_band_eV": 1.48, "below_conduction_band_eV": 8.13}, {"charges": "0/-1", "above_valence_band_eV": 2.77, "below_conduction_band_eV": 6.84}]}, "ground_state": {"method": "r²SCAN", "program": "our DFT code", "energy_above_hull_meV_per_atom": 0, "magnetic_order": "none"}, "notes_on_the_results": {"notes": ["VASP then ran HSE06 on three of the defect's structures and on the perfect cell, with the atoms held. Those are the states that were stable in r²SCAN or might become so, and the hybrid hasn't tested any other charge. The valence-band top is the perfect cell's highest level, moved by r²SCAN's step from its k-point to the true top, and the gap of 9.6 eV is HSE06's by our DFT code.", "As the Fermi level rises through the gap, the defect's charge goes from +1 to 0, then −1. (+1/0) lies 1.48 eV above the valence-band top and 8.13 eV below the conduction-band bottom. (0/−1) lies 2.77 eV above the valence-band top and 6.84 eV below the conduction-band bottom.", "Counting from the valence-band top, the study from r²SCAN's energies, in the same gap, has (+1/0) at 1.72 eV; (0/−1) at 2.86 eV.", "At a charge of −1, it has 3 Al at 1.95 Å and 3 F at 2.17 Å. At a charge of 0, with one unpaired electron and 64% of the atoms' spin on one F, it has 1 Li at 1.84 Å and 2 F at 1.99 Å. At a charge of +1, with two unpaired electrons and 95% of the atoms' spin on three F, it has 2 F at 1.93 Å.", "At a charge of +1, HSE06 leaves a force of 0.7 eV/Å, net of any in the perfect cell, on an atom, so that state might gain up to some tenths of an eV by relaxing.", "In r²SCAN another spin lay about as low at a charge of +1. The hybrid wasn't run with that spin, so such a charge may be more stable than it seems here.", "In the study in r²SCAN, the last hole at a charge of +1 is bound hardly more deeply, if at all, than one that traps itself in the perfect crystal, which gains 1.86 eV with its self-interaction avoided. So it may belong or pass to the host, and that charge may not be stable. HSE06 often makes so wide a gap too narrow, by a few tenths of an eV or, in the widest, by over 2 eV, so levels may lie further from one edge or both than is given, and one just inside the true gap may be missed."], "on_the_method": {"known_error": "This sort of defect wasn't checked systematically, but donors' levels deeper than 0.1 eV were 0.3 eV from measured ones on average, and anion vacancies' 0.5 eV."}}, "run_times": {"this_property": ["Our DFT code, r²SCAN single point (18 atoms, 50 k-points): 7 s on 4 vCPUs (AMD EPYC).", "Our DFT code, HSE06 single point with band energies (18 atoms, 3×3×3 k-mesh, bands at 1 k-point): 25 s on 16 vCPUs (AMD EPYC).", "Our DFT code, r²SCAN single point with band energies (18 atoms, 108 k-points, bands at 4 k-points): 10 s on 4 vCPUs (AMD EPYC).", "Our DFT code, r²SCAN DFPT Γ-point phonons, permittivity and Born charges with their ground state (18 atoms, 50 k-points, further k-points of its own for the field's response): 27 s on 16 vCPUs (AMD EPYC).", "pydefect, finite-size charge corrections, 16 runs: 2 to 4 s each on 4 vCPUs, summing to 36 s.", "Its runs, timed or not, include those on the perfect crystal, and the semilocal search for the defect's structures."]}}